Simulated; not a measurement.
{"formula": "Zr2Rh3Al", "space_group": "P6_3/mmc", "property": "plasma frequency and Fermi velocity", "method": {"name": "r²SCAN", "program": "The DFT code and BoltzTraP2 26.3.1", "known_error": "In our tests on 28 metals, its plasma frequencies missed the measured ones by 13% in the median and were mostly too high, most of all in the magnets Fe and FeSn, at 1.7 and 2.6 times the measured."}, "notes": ["BoltzTraP2 interpolated the bands from 1482 irreducible k-points. The sums over the Fermi surface are at 300 K, without spin–orbit coupling. The plasma frequency is Drude's, unscreened. All electrons are taken to have one mean free path λ, which isn't calculated. Correlations that make electrons heavier are left out."], "structure": {"cell": {"a": 5.393, "c": 7.761}, "sites": [["Zr", "4f", "1/3", "2/3", 0.0585], ["Rh", "6h", 0.83, 0.66, 0.25], ["Al", "2a", 0, 0, 0]], "relaxed_in": "r²SCAN", "starting_structure": "a calculated one from the Open Quantum Materials Database"}, "values": {"plasma_frequency_eV": 3.61, "rms_fermi_velocity_1e5_m_per_s": 3.56, "resistivity_times_mean_free_path_1e-16_ohm_m2": 14.4, "lowest_plasma_frequency_eV": 2.93, "highest_plasma_frequency_eV": 4.69, "resistivity_times_mean_free_path_along_best_axis_1e-16_ohm_m2": 9.26, "resistivity_times_mean_free_path_along_worst_axis_1e-16_ohm_m2": 19.9}, "ground_state": {"method": "r²SCAN", "program": "dft", "energy_above_hull_meV_per_atom": 85, "magnetic_order": "none"}, "notes_on_the_results": {"notes": ["The plasma frequency is 2.93 eV in the ab plane and 4.69 along c, with a root mean square of 3.61. On their own k-mesh, these sums have 0.64 states per eV and atom at the Fermi level.", "The resistivity times λ is 19.9 × 10⁻¹⁶ Ω m² in the ab plane and 9.26 along c, with a harmonic mean of 14.4."]}, "run_times": {"this_property": ["r²SCAN single point with band energies (12 atoms, 320 k-points, bands at 48 k-points): 29 s on 4 vCPUs (Intel Xeon).", "r²SCAN single point with band energies, 9 runs (12 atoms, 320 k-points): from 5 s (bands at 95 k-points) to 28 s (bands at 320 k-points) on 16 vCPUs, summing to 2.6 min.", "BoltzTraP2, band interpolation and Boltzmann transport, 5 runs (12 atoms): from 3 s (7 bands, 48 irreducible k-points) to 35 s (7 bands, 1,482 irreducible k-points) on 4 vCPUs (AMD EPYC), summing to 54 s.", "Together these used 48 vCPU-minutes."]}}